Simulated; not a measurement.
{"formula": "Sc4Ga2S", "space_group": "C2/m", "property": "electric field gradients and quadrupole couplings", "method": {"name": "r²SCAN", "program": "dft", "known_error": "In our tests on 74 crystals, 83 quadrupole couplings of various elements lay typically 10% from the measured ones, and within 25% four times in five, though small ones can be far off."}, "notes": ["The gradients are for atoms at rest. Vzz is the tensor's principal value of largest size. A coupling is the size of eQVzz/h, for the isotope's tabulated quadrupole moment Q (Stone, IAEA, INDC(NDS)-0833, 2021). A site's number counts its element's sites in the structure's order."], "caution": "Some of these results are doubtful; see the notes after them.", "structure": {"cell": {"a": 11.057, "b": 3.834, "c": 7.894, "beta": 123.67}, "sites": [["Sc", "4i", 0.0911, 0, 0.3725], ["Sc", "4i", 0.3268, 0, 0.9195], ["Ga", "4i", 0.3743, 0, 0.3349], ["S", "2a", 0, 0, 0]], "relaxed_in": "r²SCAN", "starting_structure": "a calculated one from the Alexandria database"}, "values": {"sites": {"Sc1": {"Vzz_1e21_V_per_m2": -2.01, "asymmetry": 0.58, "isotope": "45Sc", "quadrupole_coupling_size_MHz": 10.7, "highest_NQR_line_MHz": 2.21}, "Sc2": {"Vzz_1e21_V_per_m2": -0.76, "asymmetry": 0.62, "isotope": "45Sc", "quadrupole_coupling_size_MHz": 4.03, "highest_NQR_line_MHz": 0.829}, "Ga": {"Vzz_1e21_V_per_m2": -2.29, "asymmetry": 0.73, "Vzz_axis": "at 51° to its shortest bond (to Ga)", "isotope": "69Ga", "quadrupole_coupling_size_MHz": 9.46, "highest_NQR_line_MHz": 5.14}, "S": {"Vzz_1e21_V_per_m2": -1.26, "asymmetry": 0.78, "isotope": "33S", "quadrupole_coupling_size_MHz": 2.11, "highest_NQR_line_MHz": 1.15}}}, "ground_state": {"method": "r²SCAN", "program": "dft", "energy_above_hull_meV_per_atom": 58, "magnetic_order": "none"}, "notes_on_the_results": {"notes": ["By Löwdin's projections, Ga's p orbital along the axis of Vzz holds 1.01 electrons, and the two across it 0.92 each on average. These counts move charge from anions to cations, so they compare only between sites with like neighbours, and to about 0.03 electron. In our tests an imbalance of under 0.2 electron followed the gradient poorly.", "At Sc1, Sc2 and S, a coarser mesh of k-points may change the gradient by up to a quarter, or by 0.04 × 10²¹ V/m² where it is small."]}, "run_times": {"this_property": ["r²SCAN single point with electric field gradients, 2 runs (7 atoms): 12 s (1,344 k-points) and 25 s (3,024 k-points) on 16 vCPUs (AMD EPYC).", "r²SCAN single point (7 atoms, 756 k-points): 10 s on 16 vCPUs (AMD EPYC).", "Together these used 13 vCPU-minutes."]}}